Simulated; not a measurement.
{"formula": "MnRhGa", "space_group": "P6_3/mmc", "property": "electric field gradients and quadrupole couplings", "method": {"name": "r²SCAN", "program": "dft", "known_error": "In our tests on 74 crystals, none a known magnet or with a U, 83 quadrupole couplings lay typically 10% from the measured ones, but small ones can be far off, and in four salts with nearly degenerate d orbitals Fe's Mössbauer splittings were mostly 1.6 to 3 times too large."}, "notes": ["The gradients are for atoms at rest. Vzz is the tensor's principal value of largest size. A coupling is the size of eQVzz/h, for the isotope's tabulated quadrupole moment Q (Stone, IAEA, INDC(NDS)-0833, 2021).", "The gradients are those of the magnetic state, whose order, uneven filling of the orbitals or slight distortion can give a site a gradient or an asymmetry that the structure's symmetry forbids. Where it makes a site's atoms differ, the largest is given. An NQR line leaves out the hyperfine field of that order, which would split it.", "The remaining notes are on the crystal's structure and ground state.", "r²SCAN can give a metal moments that are too large, or that the real one lacks, and can choose the wrong order.", "r²SCAN's large moments on Mn made several metals' volumes over 5% too large in our tests."], "caution": "Some of these results are doubtful; see the notes after them.", "values": {"sites": {"Mn": {"Vzz_1e21_V_per_m2": -0.89, "asymmetry": 0.0, "isotope": "55Mn", "quadrupole_coupling_size_MHz": 7.13, "highest_NQR_line_MHz": 2.14}, "Rh": {"Vzz_1e21_V_per_m2": 8.41, "asymmetry": 0.0}, "Ga": {"Vzz_1e21_V_per_m2": 6.79, "asymmetry": 0.0, "Vzz_axis": "along c (towards a neighbouring Rh)", "isotope": "69Ga", "quadrupole_coupling_size_MHz": 28.1, "highest_NQR_line_MHz": 14.0}}}, "structure": {"cell": {"a": 4.286, "c": 5.347}, "sites": [["Mn", "2a", 0, 0, 0], ["Rh", "2c", "1/3", "2/3", 0.25], ["Ga", "2d", "1/3", "2/3", 0.75]], "relaxed_in": "r²SCAN", "starting_structure": "a calculated one from the Alexandria database"}, "ground_state": {"method": "r²SCAN", "program": "dft", "energy_above_hull_meV_per_atom": 8, "magnetic_order": "ferromagnetic", "kind_of_order_is_decided_in_this_method": false}, "notes_on_the_results": {"notes": ["By Löwdin's projections, Ga's p orbital along the axis of Vzz holds 0.75 electrons, and the two across it 0.91 each on average. These counts move charge from anions to cations, so they compare only between sites with like neighbours, and to about 0.03 electron. In our tests an imbalance of under 0.2 electron followed the gradient poorly.", "At Mn and Rh, a coarser mesh of k-points may change the gradient by up to a quarter, or by 0.04 × 10²¹ V/m² where it is small.", "The remaining notes are on the crystal's structure and ground state.", "The magnetic order is undecided, since the lowest states are too close to rank with confidence."]}, "run_times": {"this_property": ["r²SCAN single point with electric field gradients (6 atoms, 5,415 k-points, spin-polarised): 34 s on 16 vCPUs (AMD EPYC).", "r²SCAN single point with electric field gradients (6 atoms, 2,700 k-points, spin-polarised): 74 s on 4 vCPUs (AMD EPYC).", "r²SCAN single point (6 atoms, 1,440 k-points, spin-polarised): 52 s on 4 vCPUs (AMD EPYC).", "Together these used 17 vCPU-minutes."]}}